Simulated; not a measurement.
{"material": "amorphous Dy₂Zn₂O₅ on GaN", "family": "amorphous insulators on GaN and silicon carbide", "design": {"channel": "GaN", "host": "Zn", "guest": "Dy", "share": 0.5, "nitrogen": 0}, "what": "one periodic stack of amorphous Dy₂Zn₂O₅ and GaN(0001), with two interfaces", "formula": "Dy26Ga120Zn26H18N120O74", "method": "Quenched from the melt with the learned potential PET-MAD, and partly relaxed in r²SCAN (our DFT code) with the channel's inner planes held. The barriers use this stack's line-up, HSE06 edges for the channel, and dielectric-dependent PBE0 edges for the vibrating glass. The channel is two mirrored halves, whose backs are capped with hydrogen and face each other across a gap.", "check_against_measurements": {"summary": "Barriers for holes were compared with 18 photoemission values from three groups, mostly of simple oxides on GaN. A change of insulator within one group's values was 0.63 eV off, against 1.03 eV for predicting no change, but among the metal oxides alone it was hardly better than predicting no change. Barriers for electrons failed the same check (1.6 eV off, no better than no change), and oxynitrides, the interface's own dipole and the other properties are unchecked.", "properties": {"barrier for holes": {"bar": "missed, with an error in a change of 0.63 eV, where 0.5 was allowed and predicting no change gives 1.03", "least_change_taken_as_resolved": "0.65 eV"}}, "failed": {"barrier for electrons": "an error in a change of 1.63 eV, against a bar of 0.50 and 1.60 for predicting no change"}}, "known_limit": "Against 12 measured cases on GaN and SiC, ten of this method's conduction edges were within about 0.8 eV, as often high as low. MgO's was about 3 eV too low, and that of an oxide of Al and Ti 1.5 eV too high. So a change in the barrier for electrons between insulators was no better than predicting none. Where our DFT code holds a lanthanide's 4f shell in the core, it uses pslibrary's PAW files with an added f projector. That projector was set by agreement with VASP, so a repeat in VASP isn't wholly independent.", "caveats": ["The learned potential treated Dy as Y. DFT has Dy with its 4f shell in the core, so the edges leave out any 4f levels.", "By our own rule, a cell is partly crystallised if its cations' strongest Bragg peak is over half a perfect crystal's. Glassy ones have 0.15 to 0.4 of it, and some lie between.", "The hybrid's gaps of these glasses can miss those of real films by about 2 eV either way. Silica's is 9.9 eV against a measured 8.9 (Afanas'ev and Stesmans, 2000), and MgO's barriers on GaN are 2.3 eV for holes and 0.1 for electrons, against a measured 1.2 and 2.8 (Supardan and colleagues, 2019)."], "against_photoemission": "This very pair wasn't compared. In the check's ZnO on GaN, the barrier for holes is 0.71 eV below one group's measured value. This design may miss by another amount.", "quench_ps": 13.8, "partly_crystallised": false, "strongest_bragg_peak_of_the_cations": 0.23, "barriers_ev": {"electrons": -0.092, "holes": 1.299}, "r2scan_gap_at_one_k_point_ev": 2.152, "largest_force_left_ev_angstrom": 0.09, "structure_from_learned_potential": {"lattice_angstrom": [[9.567, 5.524, 0.0], [-9.567, 5.524, 0.0], [0.0, 0.0, 47.553]], "sites_fractional": [["Ga", 0.0089, 0.5034, 0.5899], ["Ga", 0.1707, 0.8368, 0.5903], ["Ga", 0.0074, 0.0035, 0.5904], ["Ga", 0.1751, 0.3371, 0.5897], ["Ga", 0.337, 0.674, 0.5913], ["Ga", 0.3404, 0.1695, 0.5912], ["Ga", 0.5025, 0.5044, 0.5911], ["Ga", 0.6658, 0.8281, 0.5898], ["Ga", 0.5074, 0.0031, 0.5907], ["Ga", 0.6747, 0.3385, 0.5901], ["Ga", 0.8384, 0.6699, 0.5878], ["Ga", 0.8392, 0.1739, 0.5905], ["N", 0.1713, 0.6713, 0.5764], ["N", 0.3397, 0.0037, 0.5772], ["N", 0.1731, 0.1685, 0.5769], ["N", 0.3387, 0.5071, 0.577], ["N", 0.5043, 0.8359, 0.5765], ["N", 0.5055, 0.3378, 0.5775], ["N", 0.6687, 0.6652, 0.5758], ["N", 0.8366, 0.0022, 0.5785], ["N", 0.6725, 0.171, 0.5768], ["N", 0.8408, 0.5026, 0.5762], ["N", 0.0055, 0.8387, 0.5761], ["N", 0.0065, 0.3351, 0.5765], ["Ga", 0.1675, 0.6673, 0.5356], ["Ga", 0.3343, 0.0007, 0.536], ["Ga", 0.1677, 0.1668, 0.5357], ["Ga", 0.3343, 0.5015, 0.5358], ["Ga", 0.5001, 0.8335, 0.5357], ["Ga", 0.5006, 0.3341, 0.5361], ["Ga", 0.6662, 0.666, 0.5351], ["Ga", 0.8338, 0.0003, 0.5362], ["Ga", 0.6672, 0.167, 0.5357], ["Ga", 0.8342, 0.4998, 0.5353], ["Ga", 0.0012, 0.8344, 0.5352], ["Ga", 0.0008, 0.3335, 0.5355], ["N", 0.0, 0.5, 0.522], ["N", 0.1667, 0.8333, 0.522], ["N", 0.0, 0.0, 0.522], ["N", 0.1667, 0.3333, 0.522], ["N", 0.3333, 0.6667, 0.522], ["N", 0.3333, 0.1667, 0.522], ["N", 0.5, 0.5, 0.522], ["N", 0.6667, 0.8333, 0.522], ["N", 0.5, 0.0, 0.522], ["N", 0.6667, 0.3333, 0.522], ["N", 0.8333, 0.6667, 0.522], ["N", 0.8333, 0.1667, 0.522], ["Ga", 0.0, 0.5, 0.4808], ["Ga", 0.1667, 0.8333, 0.4808], ["Ga", 0.0, 0.0, 0.4808], ["Ga", 0.1667, 0.3333, 0.4808], ["Ga", 0.3333, 0.6667, 0.4808], ["Ga", 0.3333, 0.1667, 0.4808], ["Ga", 0.5, 0.5, 0.4808], ["Ga", 0.6667, 0.8333, 0.4808], ["Ga", 0.5, 0.0, 0.4808], ["Ga", 0.6667, 0.3333, 0.4808], ["Ga", 0.8333, 0.6667, 0.4808], ["Ga", 0.8333, 0.1667, 0.4808], ["N", 0.1667, 0.6667, 0.4673], ["N", 0.3333, 1.0, 0.4673], ["N", 0.1667, 0.1667, 0.4673], ["N", 0.3333, 0.5, 0.4673], ["N", 0.5, 0.8333, 0.4673], ["N", 0.5, 0.3333, 0.4673], ["N", 0.6667, 0.6667, 0.4673], ["N", 0.8333, 1.0, 0.4673], ["N", 0.6667, 0.1667, 0.4673], ["N", 0.8333, 0.5, 0.4673], ["N", 0.0, 0.8333, 0.4673], ["N", 1.0, 0.3333, 0.4673], ["Ga", 0.1667, 0.6667, 0.4262], ["Ga", 0.3333, 1.0, 0.4262], ["Ga", 0.1667, 0.1667, 0.4262], ["Ga", 0.3333, 0.5, 0.4262], ["Ga", 0.5, 0.8333, 0.4262], ["Ga", 0.5, 0.3333, 0.4262], ["Ga", 0.6667, 0.6667, 0.4262], ["Ga", 0.8333, 1.0, 0.4262], ["Ga", 0.6667, 0.1667, 0.4262], ["Ga", 0.8333, 0.5, 0.4262], ["Ga", 0.0, 0.8333, 0.4262], ["Ga", 1.0, 0.3333, 0.4262], ["N", 0.0, 0.5, 0.4127], ["N", 0.1667, 0.8333, 0.4127], ["N", 0.0, 0.0, 0.4127], ["N", 0.1667, 0.3333, 0.4127], ["N", 0.3333, 0.6667, 0.4127], ["N", 0.3333, 0.1667, 0.4127], ["N", 0.5, 0.5, 0.4127], ["N", 0.6667, 0.8333, 0.4127], ["N", 0.5, 0.0, 0.4127], ["N", 0.6667, 0.3333, 0.4127], ["N", 0.8333, 0.6667, 0.4127], ["N", 0.8333, 0.1667, 0.4127], ["Ga", 0.0, 0.5, 0.3716], ["Ga", 0.1667, 0.8333, 0.3716], ["Ga", 0.0, 0.0, 0.3716], ["Ga", 0.1667, 0.3333, 0.3716], ["Ga", 0.3333, 0.6667, 0.3716], ["Ga", 0.3333, 0.1667, 0.3716], ["Ga", 0.5, 0.5, 0.3716], ["Ga", 0.6667, 0.8333, 0.3716], ["Ga", 0.5, 0.0, 0.3716], ["Ga", 0.6667, 0.3333, 0.3716], ["Ga", 0.8333, 0.6667, 0.3716], ["Ga", 0.8333, 0.1667, 0.3716], ["N", 0.1667, 0.6667, 0.3581], ["N", 0.3333, 1.0, 0.3581], ["N", 0.1667, 0.1667, 0.3581], ["N", 0.3333, 0.5, 0.3581], ["N", 0.5, 0.8333, 0.3581], ["N", 0.5, 0.3333, 0.3581], ["N", 0.6667, 0.6667, 0.3581], ["N", 0.8333, 1.0, 0.3581], ["N", 0.6667, 0.1667, 0.3581], ["N", 0.8333, 0.5, 0.3581], ["N", 0.0, 0.8333, 0.3581], ["N", 1.0, 0.3333, 0.3581], ["H", 0.3333, 1.0, 0.3367], ["H", 0.1667, 0.1667, 0.3367], ["H", 0.3333, 0.5, 0.3367], ["H", 0.5, 0.8333, 0.3367], ["H", 0.6667, 0.6667, 0.3367], ["H", 0.6667, 0.1667, 0.3367], ["H", 0.8333, 0.5, 0.3367], ["H", 0.0, 0.8333, 0.3367], ["H", 1.0, 0.3333, 0.3367], ["Ga", 0.9953, 0.4987, 0.0006], ["Ga", 0.1635, 0.8356, 0.9982], ["Ga", 0.9961, 0.9977, 0.9991], ["Ga", 0.1643, 0.329, 0.0001], ["Ga", 0.3306, 0.6624, 0.9983], ["Ga", 0.3299, 0.1629, 0.0032], ["Ga", 0.4979, 0.5013, 0.9985], ["Ga", 0.6632, 0.8332, 0.9993], ["Ga", 0.491, 0.9945, 0.0008], ["Ga", 0.662, 0.3326, 0.0009], ["Ga", 0.8303, 0.6649, 0.999], ["Ga", 0.8314, 0.1651, 0.9996], ["N", 0.1652, 0.6668, 0.0118], ["N", 0.3277, 0.9942, 0.0149], ["N", 0.161, 0.1629, 0.0142], ["N", 0.3306, 0.4986, 0.0129], ["N", 0.4946, 0.8285, 0.0131], ["N", 0.4983, 0.3353, 0.0139], ["N", 0.6644, 0.6663, 0.0128], ["N", 0.8301, 0.9992, 0.0132], ["N", 0.6624, 0.1646, 0.013], ["N", 0.8289, 0.4981, 0.0135], ["N", 0.9964, 0.8303, 0.0131], ["N", 0.9974, 0.3326, 0.0133], ["Ga", 0.1674, 0.6675, 0.0537], ["Ga", 0.3323, 0.9984, 0.0551], ["Ga", 0.1652, 0.1659, 0.0548], ["Ga", 0.3334, 0.5002, 0.0541], ["Ga", 0.4993, 0.8322, 0.0542], ["Ga", 0.5003, 0.3345, 0.0547], ["Ga", 0.6664, 0.6665, 0.0539], ["Ga", 0.8332, 0.9998, 0.0542], ["Ga", 0.6664, 0.1664, 0.0543], ["Ga", 0.8329, 0.5002, 0.0546], ["Ga", 1.0, 0.8331, 0.054], ["Ga", 0.9998, 0.3331, 0.0544], ["N", 0.0, 0.5, 0.0681], ["N", 0.1667, 0.8333, 0.0681], ["N", 0.0, 0.0, 0.0681], ["N", 0.1667, 0.3333, 0.0681], ["N", 0.3333, 0.6667, 0.0681], ["N", 0.3333, 0.1667, 0.0681], ["N", 0.5, 0.5, 0.0681], ["N", 0.6667, 0.8333, 0.0681], ["N", 0.5, 0.0, 0.0681], ["N", 0.6667, 0.3333, 0.0681], ["N", 0.8333, 0.6667, 0.0681], ["N", 0.8333, 0.1667, 0.0681], ["Ga", 0.0, 0.5, 0.1092], ["Ga", 0.1667, 0.8333, 0.1092], ["Ga", 0.0, 0.0, 0.1092], ["Ga", 0.1667, 0.3333, 0.1092], ["Ga", 0.3333, 0.6667, 0.1092], ["Ga", 0.3333, 0.1667, 0.1092], ["Ga", 0.5, 0.5, 0.1092], ["Ga", 0.6667, 0.8333, 0.1092], ["Ga", 0.5, 0.0, 0.1092], ["Ga", 0.6667, 0.3333, 0.1092], ["Ga", 0.8333, 0.6667, 0.1092], ["Ga", 0.8333, 0.1667, 0.1092], ["N", 0.1667, 0.6667, 0.1227], ["N", 0.3333, 1.0, 0.1227], ["N", 0.1667, 0.1667, 0.1227], ["N", 0.3333, 0.5, 0.1227], ["N", 0.5, 0.8333, 0.1227], ["N", 0.5, 0.3333, 0.1227], ["N", 0.6667, 0.6667, 0.1227], ["N", 0.8333, 1.0, 0.1227], ["N", 0.6667, 0.1667, 0.1227], ["N", 0.8333, 0.5, 0.1227], ["N", 0.0, 0.8333, 0.1227], ["N", 1.0, 0.3333, 0.1227], ["Ga", 0.1667, 0.6667, 0.1638], ["Ga", 0.3333, 1.0, 0.1638], ["Ga", 0.1667, 0.1667, 0.1638], ["Ga", 0.3333, 0.5, 0.1638], ["Ga", 0.5, 0.8333, 0.1638], ["Ga", 0.5, 0.3333, 0.1638], ["Ga", 0.6667, 0.6667, 0.1638], ["Ga", 0.8333, 1.0, 0.1638], ["Ga", 0.6667, 0.1667, 0.1638], ["Ga", 0.8333, 0.5, 0.1638], ["Ga", 0.0, 0.8333, 0.1638], ["Ga", 1.0, 0.3333, 0.1638], ["N", 0.0, 0.5, 0.1773], ["N", 0.1667, 0.8333, 0.1773], ["N", 0.0, 0.0, 0.1773], ["N", 0.1667, 0.3333, 0.1773], ["N", 0.3333, 0.6667, 0.1773], ["N", 0.3333, 0.1667, 0.1773], ["N", 0.5, 0.5, 0.1773], ["N", 0.6667, 0.8333, 0.1773], ["N", 0.5, 0.0, 0.1773], ["N", 0.6667, 0.3333, 0.1773], ["N", 0.8333, 0.6667, 0.1773], ["N", 0.8333, 0.1667, 0.1773], ["Ga", 0.0, 0.5, 0.2185], ["Ga", 0.1667, 0.8333, 0.2185], ["Ga", 0.0, 0.0, 0.2185], ["Ga", 0.1667, 0.3333, 0.2185], ["Ga", 0.3333, 0.6667, 0.2185], ["Ga", 0.3333, 0.1667, 0.2185], ["Ga", 0.5, 0.5, 0.2185], ["Ga", 0.6667, 0.8333, 0.2185], ["Ga", 0.5, 0.0, 0.2185], ["Ga", 0.6667, 0.3333, 0.2185], ["Ga", 0.8333, 0.6667, 0.2185], ["Ga", 0.8333, 0.1667, 0.2185], ["N", 0.1667, 0.6667, 0.2319], ["N", 0.3333, 1.0, 0.2319], ["N", 0.1667, 0.1667, 0.2319], ["N", 0.3333, 0.5, 0.2319], ["N", 0.5, 0.8333, 0.2319], ["N", 0.5, 0.3333, 0.2319], ["N", 0.6667, 0.6667, 0.2319], ["N", 0.8333, 1.0, 0.2319], ["N", 0.6667, 0.1667, 0.2319], ["N", 0.8333, 0.5, 0.2319], ["N", 0.0, 0.8333, 0.2319], ["N", 1.0, 0.3333, 0.2319], ["H", 0.3333, 1.0, 0.2534], ["H", 0.1667, 0.1667, 0.2534], ["H", 0.3333, 0.5, 0.2534], ["H", 0.5, 0.8333, 0.2534], ["H", 0.6667, 0.6667, 0.2534], ["H", 0.6667, 0.1667, 0.2534], ["H", 0.8333, 0.5, 0.2534], ["H", 0.0, 0.8333, 0.2534], ["H", 1.0, 0.3333, 0.2534], ["Zn", 0.5408, 0.8208, 0.6977], ["O", 0.9854, 0.9076, 0.9056], ["Dy", 0.3105, 0.4513, 0.9308], ["O", 0.6871, 0.3498, 0.6295], ["Dy", 0.0952, 0.7479, 0.7906], ["O", 0.9162, 0.5339, 0.7876], ["O", 0.1297, 0.3451, 0.6789], ["Dy", 0.0134, 0.0742, 0.7704], ["O", 0.3357, 0.1504, 0.9658], ["O", 0.3362, 0.7374, 0.6926], ["O", 0.846, 0.1832, 0.6306], ["O", 0.7519, 0.578, 0.7306], ["Zn", 0.6531, 0.9281, 0.8827], ["Dy", 0.3663, 0.8923, 0.8699], ["Zn", 0.8214, 0.9762, 0.7118], ["Zn", 0.7902, 0.4815, 0.6998], ["Dy", 0.3521, 0.1128, 0.7131], ["O", 0.4156, 0.0189, 0.7546], ["Dy", 0.3562, 0.1466, 0.7778], ["O", 0.5142, 0.8115, 0.8468], ["O", 0.6747, 0.0951, 0.8071], ["O", 0.4957, 0.8801, 0.9046], ["Zn", 0.8163, 0.4941, 0.9422], ["O", 0.1718, 0.8459, 0.6289], ["O", 0.658, 0.8337, 0.9606], ["Zn", 0.8863, 0.2851, 0.7181], ["O", 0.3721, 0.4934, 0.8195], ["Zn", 0.5192, 0.4356, 0.8169], ["O", 0.9885, 0.9809, 0.9608], ["O", 0.4618, 0.0694, 0.6826], ["O", 0.8207, 0.6519, 0.96], ["Zn", 0.7207, 0.4245, 0.8703], ["Dy", 0.7042, 0.4296, 0.7673], ["Zn", 0.6158, 0.2031, 0.8298], ["Zn", 0.0754, 0.8286, 0.8827], ["O", 0.5221, 0.6375, 0.6861], ["O", 0.5453, 0.2867, 0.8029], ["O", 0.0873, 0.3935, 0.8448], ["Dy", 0.3406, 0.8732, 0.6556], ["O", 0.9199, 0.6536, 0.677], ["Dy", 0.1598, 0.6699, 0.9368], ["O", 0.1507, 0.7052, 0.8896], ["O", 0.3614, 0.5223, 0.7417], ["Dy", 0.2406, 0.6595, 0.7354], ["O", 0.4843, 0.4892, 0.9597], ["O", 0.6185, 0.4433, 0.6785], ["O", 0.6546, 0.329, 0.9597], ["O", 0.6093, 0.5667, 0.7847], ["O", 0.1554, 0.9788, 0.6873], ["O", 0.9847, 0.8358, 0.8481], ["Zn", 0.0183, 0.3442, 0.647], ["Zn", 0.1734, 0.4596, 0.8067], ["O", 0.696, 0.7699, 0.8913], ["Dy", 0.6584, 0.1713, 0.6601], ["O", 0.3321, 0.2925, 0.6945], ["O", 0.155, 0.3239, 0.9617], ["O", 0.1027, 0.4494, 0.9151], ["Dy", 0.9862, 0.8007, 0.7129], ["Dy", 0.1905, 0.1732, 0.6575], ["O", 0.2224, 0.6276, 0.7852], ["O", 0.8093, 0.3374, 0.8493], ["O", 0.1177, 0.7613, 0.7442], ["O", 0.2159, 0.1729, 0.7486], ["Dy", 0.8139, 0.9847, 0.6482], ["Dy", 0.0151, 0.484, 0.8782], ["Zn", 0.9952, 0.3305, 0.9463], ["O", 0.0147, 0.0065, 0.6308], ["Zn", 0.6646, 0.9152, 0.8197], ["Dy", 0.5293, 0.6275, 0.8629], ["O", 0.4918, 0.9901, 0.9619], ["Dy", 0.178, 0.03, 0.9355], ["O", 0.0162, 0.4969, 0.6287], ["Dy", 0.8122, 0.8129, 0.9363], ["Dy", 0.1733, 0.3214, 0.7228], ["O", 0.6929, 0.0058, 0.6821], ["Dy", 0.8859, 0.2071, 0.829], ["Zn", 0.6511, 0.1543, 0.9519], ["O", 0.9076, 0.8884, 0.7442], ["O", 0.5042, 0.1177, 0.8615], ["Zn", 0.2416, 0.3676, 0.8541], ["O", 0.5214, 0.0063, 0.6291], ["O", 0.6704, 0.8037, 0.6282], ["O", 0.3378, 0.6915, 0.63], ["O", 0.8126, 0.026, 0.8584], ["O", 0.1382, 0.9841, 0.7931], ["O", 0.3313, 0.6591, 0.9574], ["O", 0.1636, 0.8407, 0.9589], ["Dy", 0.3835, 0.2108, 0.8761], ["O", 0.3524, 0.1861, 0.6305], ["O", 0.0683, 0.4502, 0.734], ["Zn", 0.9615, 0.4017, 0.7698], ["O", 0.1871, 0.3403, 0.6283], ["Zn", 0.5166, 0.3463, 0.6447], ["O", 0.8261, 0.3409, 0.6862], ["O", 0.9854, 0.5026, 0.9612], ["O", 0.8216, 0.9505, 0.7961], ["O", 0.4988, 0.5078, 0.6308], ["Zn", 0.3779, 0.777, 0.81], ["Zn", 0.8788, 0.8975, 0.8708], ["O", 0.2633, 0.9953, 0.8926], ["O", 0.8283, 0.1792, 0.9603], ["Zn", 0.8726, 0.5202, 0.6442], ["O", 0.5682, 0.4415, 0.8576], ["O", 0.8459, 0.8616, 0.6822], ["O", 0.7671, 0.2689, 0.7527], ["O", 0.0247, 0.2812, 0.7901], ["O", 0.5024, 0.3008, 0.743], ["O", 0.2304, 0.1924, 0.8451], ["Zn", 0.0138, 0.8316, 0.648], ["Dy", 0.71, 0.7792, 0.7657], ["Zn", 0.4238, 0.5751, 0.7801], ["Zn", 0.5042, 0.8395, 0.9436], ["Dy", 0.6188, 0.0435, 0.7614], ["Dy", 0.6953, 0.6562, 0.6586], ["O", 0.5247, 0.7923, 0.7863], ["O", 0.9489, 0.1536, 0.7295], ["Zn", 0.4757, 0.3163, 0.9485], ["Zn", 0.1202, 0.0051, 0.8323], ["Dy", 0.5164, 0.4727, 0.7164], ["O", 0.8495, 0.6734, 0.6263], ["Dy", 0.3344, 0.538, 0.6567], ["O", 0.2601, 0.8331, 0.8266], ["O", 0.3412, 0.2693, 0.9166], ["O", 0.6423, 0.8866, 0.7347], ["O", 0.3474, 0.4946, 0.884], ["O", 0.8393, 0.4839, 0.902]]}, "structure_after_r2scan": {"lattice_angstrom": [[9.567, 5.524, 0.0], [-9.567, 5.524, 0.0], [0.0, 0.0, 47.553]], "sites_fractional": [["Ga", 0.0078, 0.5021, 0.59], ["Ga", 0.1691, 0.8357, 0.5903], ["Ga", 0.0059, 0.0025, 0.5906], ["Ga", 0.1737, 0.336, 0.5896], ["Ga", 0.3363, 0.673, 0.5911], ["Ga", 0.3391, 0.1685, 0.5909], ["Ga", 0.5015, 0.5037, 0.5909], ["Ga", 0.665, 0.8271, 0.5898], ["Ga", 0.5062, 0.002, 0.5905], ["Ga", 0.6737, 0.3375, 0.59], ["Ga", 0.8378, 0.6695, 0.5881], ["Ga", 0.8376, 0.1726, 0.5906], ["N", 0.1702, 0.6703, 0.5765], ["N", 0.3384, 0.0025, 0.5771], ["N", 0.1718, 0.1675, 0.5769], ["N", 0.3375, 0.5059, 0.5769], ["N", 0.5039, 0.8351, 0.5764], ["N", 0.5047, 0.3371, 0.5775], ["N", 0.6683, 0.6646, 0.5758], ["N", 0.8355, 0.0014, 0.5784], ["N", 0.6715, 0.1701, 0.5767], ["N", 0.84, 0.5021, 0.5763], ["N", 0.0044, 0.838, 0.5762], ["N", 0.0052, 0.334, 0.5765], ["Ga", 0.1673, 0.6673, 0.5357], ["Ga", 0.3341, 0.0005, 0.536], ["Ga", 0.1675, 0.1667, 0.5357], ["Ga", 0.3342, 0.5014, 0.5358], ["Ga", 0.5001, 0.8334, 0.5356], ["Ga", 0.5006, 0.334, 0.536], ["Ga", 0.6663, 0.666, 0.5352], ["Ga", 0.8337, 0.0003, 0.5362], ["Ga", 0.6671, 0.167, 0.5357], ["Ga", 0.8343, 0.4999, 0.5354], ["Ga", 0.0011, 0.8344, 0.5353], ["Ga", 0.0006, 0.3334, 0.5356], ["N", 0.0, 0.5, 0.522], ["N", 0.1667, 0.8333, 0.522], ["N", 0.0, 0.0, 0.522], ["N", 0.1667, 0.3333, 0.522], ["N", 0.3333, 0.6667, 0.522], ["N", 0.3333, 0.1667, 0.522], ["N", 0.5, 0.5, 0.522], ["N", 0.6667, 0.8333, 0.522], ["N", 0.5, 0.0, 0.522], ["N", 0.6667, 0.3333, 0.522], ["N", 0.8333, 0.6667, 0.522], ["N", 0.8333, 0.1667, 0.522], ["Ga", 0.0, 0.5, 0.4808], ["Ga", 0.1667, 0.8333, 0.4808], ["Ga", 0.0, 0.0, 0.4808], ["Ga", 0.1667, 0.3333, 0.4808], ["Ga", 0.3333, 0.6667, 0.4808], ["Ga", 0.3333, 0.1667, 0.4808], ["Ga", 0.5, 0.5, 0.4808], ["Ga", 0.6667, 0.8333, 0.4808], ["Ga", 0.5, 0.0, 0.4808], ["Ga", 0.6667, 0.3333, 0.4808], ["Ga", 0.8333, 0.6667, 0.4808], ["Ga", 0.8333, 0.1667, 0.4808], ["N", 0.1667, 0.6667, 0.4673], ["N", 0.3333, 1.0, 0.4673], ["N", 0.1667, 0.1667, 0.4673], ["N", 0.3333, 0.5, 0.4673], ["N", 0.5, 0.8333, 0.4673], ["N", 0.5, 0.3333, 0.4673], ["N", 0.6667, 0.6667, 0.4673], ["N", 0.8333, 1.0, 0.4673], ["N", 0.6667, 0.1667, 0.4673], ["N", 0.8333, 0.5, 0.4673], ["N", 0.0, 0.8333, 0.4673], ["N", 1.0, 0.3333, 0.4673], ["Ga", 0.1667, 0.6667, 0.4262], ["Ga", 0.3333, 1.0, 0.4262], ["Ga", 0.1667, 0.1667, 0.4262], ["Ga", 0.3333, 0.5, 0.4262], ["Ga", 0.5, 0.8333, 0.4262], ["Ga", 0.5, 0.3333, 0.4262], ["Ga", 0.6667, 0.6667, 0.4262], ["Ga", 0.8333, 1.0, 0.4262], ["Ga", 0.6667, 0.1667, 0.4262], ["Ga", 0.8333, 0.5, 0.4262], ["Ga", 0.0, 0.8333, 0.4262], ["Ga", 1.0, 0.3333, 0.4262], ["N", 0.0, 0.5, 0.4127], ["N", 0.1667, 0.8333, 0.4127], ["N", 0.0, 0.0, 0.4127], ["N", 0.1667, 0.3333, 0.4127], ["N", 0.3333, 0.6667, 0.4127], ["N", 0.3333, 0.1667, 0.4127], ["N", 0.5, 0.5, 0.4127], ["N", 0.6667, 0.8333, 0.4127], ["N", 0.5, 0.0, 0.4127], ["N", 0.6667, 0.3333, 0.4127], ["N", 0.8333, 0.6667, 0.4127], ["N", 0.8333, 0.1667, 0.4127], ["Ga", 0.0, 0.5, 0.3716], ["Ga", 0.1667, 0.8333, 0.3716], ["Ga", 0.0, 0.0, 0.3716], ["Ga", 0.1667, 0.3333, 0.3716], ["Ga", 0.3333, 0.6667, 0.3716], ["Ga", 0.3333, 0.1667, 0.3716], ["Ga", 0.5, 0.5, 0.3716], ["Ga", 0.6667, 0.8333, 0.3716], ["Ga", 0.5, 0.0, 0.3716], ["Ga", 0.6667, 0.3333, 0.3716], ["Ga", 0.8333, 0.6667, 0.3716], ["Ga", 0.8333, 0.1667, 0.3716], ["N", 0.1667, 0.6667, 0.3581], ["N", 0.3333, 1.0, 0.3581], ["N", 0.1667, 0.1667, 0.3581], ["N", 0.3333, 0.5, 0.3581], ["N", 0.5, 0.8333, 0.3581], ["N", 0.5, 0.3333, 0.3581], ["N", 0.6667, 0.6667, 0.3581], ["N", 0.8333, 1.0, 0.3581], ["N", 0.6667, 0.1667, 0.3581], ["N", 0.8333, 0.5, 0.3581], ["N", 0.0, 0.8333, 0.3581], ["N", 1.0, 0.3333, 0.3581], ["H", 0.3333, 1.0, 0.3367], ["H", 0.1667, 0.1667, 0.3367], ["H", 0.3333, 0.5, 0.3367], ["H", 0.5, 0.8333, 0.3367], ["H", 0.6667, 0.6667, 0.3367], ["H", 0.6667, 0.1667, 0.3367], ["H", 0.8333, 0.5, 0.3367], ["H", 0.0, 0.8333, 0.3367], ["H", 1.0, 0.3333, 0.3367], ["Ga", 0.9952, 0.4996, 0.0005], ["Ga", 0.1631, 0.8355, 0.998], ["Ga", 0.9953, 0.9972, 0.999], ["Ga", 0.1637, 0.3286, 0.0], ["Ga", 0.33, 0.6619, 0.9984], ["Ga", 0.3289, 0.1622, 0.0033], ["Ga", 0.4971, 0.501, 0.9986], ["Ga", 0.6624, 0.8333, 0.9994], ["Ga", 0.4903, 0.9938, 0.0006], ["Ga", 0.6613, 0.3327, 0.0008], ["Ga", 0.8299, 0.6648, 0.9991], ["Ga", 0.8316, 0.1654, 0.9996], ["N", 0.1651, 0.6671, 0.0118], ["N", 0.3275, 0.9936, 0.0148], ["N", 0.1603, 0.1626, 0.0141], ["N", 0.3299, 0.4981, 0.0129], ["N", 0.494, 0.8282, 0.0131], ["N", 0.4977, 0.335, 0.0138], ["N", 0.6639, 0.6664, 0.0127], ["N", 0.8298, 0.9994, 0.0131], ["N", 0.6621, 0.1645, 0.0128], ["N", 0.8286, 0.4982, 0.0134], ["N", 0.9962, 0.8303, 0.013], ["N", 0.9973, 0.3332, 0.0131], ["Ga", 0.1673, 0.6677, 0.0537], ["Ga", 0.3322, 0.9982, 0.0551], ["Ga", 0.1649, 0.1659, 0.0548], ["Ga", 0.3332, 0.5001, 0.0541], ["Ga", 0.4992, 0.8322, 0.0543], ["Ga", 0.5002, 0.3345, 0.0548], ["Ga", 0.6664, 0.6666, 0.0539], ["Ga", 0.8332, 0.9999, 0.0542], ["Ga", 0.6662, 0.1663, 0.0543], ["Ga", 0.8328, 0.5003, 0.0546], ["Ga", 0.9999, 0.8331, 0.054], ["Ga", 0.9998, 0.3332, 0.0543], ["N", 0.0, 0.5, 0.0681], ["N", 0.1667, 0.8333, 0.0681], ["N", 0.0, 0.0, 0.0681], ["N", 0.1667, 0.3333, 0.0681], ["N", 0.3333, 0.6667, 0.0681], ["N", 0.3333, 0.1667, 0.0681], ["N", 0.5, 0.5, 0.0681], ["N", 0.6667, 0.8333, 0.0681], ["N", 0.5, 0.0, 0.0681], ["N", 0.6667, 0.3333, 0.0681], ["N", 0.8333, 0.6667, 0.0681], ["N", 0.8333, 0.1667, 0.0681], ["Ga", 0.0, 0.5, 0.1092], ["Ga", 0.1667, 0.8333, 0.1092], ["Ga", 0.0, 0.0, 0.1092], ["Ga", 0.1667, 0.3333, 0.1092], ["Ga", 0.3333, 0.6667, 0.1092], ["Ga", 0.3333, 0.1667, 0.1092], ["Ga", 0.5, 0.5, 0.1092], ["Ga", 0.6667, 0.8333, 0.1092], ["Ga", 0.5, 0.0, 0.1092], ["Ga", 0.6667, 0.3333, 0.1092], ["Ga", 0.8333, 0.6667, 0.1092], ["Ga", 0.8333, 0.1667, 0.1092], ["N", 0.1667, 0.6667, 0.1227], ["N", 0.3333, 1.0, 0.1227], ["N", 0.1667, 0.1667, 0.1227], ["N", 0.3333, 0.5, 0.1227], ["N", 0.5, 0.8333, 0.1227], ["N", 0.5, 0.3333, 0.1227], ["N", 0.6667, 0.6667, 0.1227], ["N", 0.8333, 1.0, 0.1227], ["N", 0.6667, 0.1667, 0.1227], ["N", 0.8333, 0.5, 0.1227], ["N", 0.0, 0.8333, 0.1227], ["N", 1.0, 0.3333, 0.1227], ["Ga", 0.1667, 0.6667, 0.1638], ["Ga", 0.3333, 1.0, 0.1638], ["Ga", 0.1667, 0.1667, 0.1638], ["Ga", 0.3333, 0.5, 0.1638], ["Ga", 0.5, 0.8333, 0.1638], ["Ga", 0.5, 0.3333, 0.1638], ["Ga", 0.6667, 0.6667, 0.1638], ["Ga", 0.8333, 1.0, 0.1638], ["Ga", 0.6667, 0.1667, 0.1638], ["Ga", 0.8333, 0.5, 0.1638], ["Ga", 0.0, 0.8333, 0.1638], ["Ga", 1.0, 0.3333, 0.1638], ["N", 0.0, 0.5, 0.1773], ["N", 0.1667, 0.8333, 0.1773], ["N", 0.0, 0.0, 0.1773], ["N", 0.1667, 0.3333, 0.1773], ["N", 0.3333, 0.6667, 0.1773], ["N", 0.3333, 0.1667, 0.1773], ["N", 0.5, 0.5, 0.1773], ["N", 0.6667, 0.8333, 0.1773], ["N", 0.5, 0.0, 0.1773], ["N", 0.6667, 0.3333, 0.1773], ["N", 0.8333, 0.6667, 0.1773], ["N", 0.8333, 0.1667, 0.1773], ["Ga", 0.0, 0.5, 0.2185], ["Ga", 0.1667, 0.8333, 0.2185], ["Ga", 0.0, 0.0, 0.2185], ["Ga", 0.1667, 0.3333, 0.2185], ["Ga", 0.3333, 0.6667, 0.2185], ["Ga", 0.3333, 0.1667, 0.2185], ["Ga", 0.5, 0.5, 0.2185], ["Ga", 0.6667, 0.8333, 0.2185], ["Ga", 0.5, 0.0, 0.2185], ["Ga", 0.6667, 0.3333, 0.2185], ["Ga", 0.8333, 0.6667, 0.2185], ["Ga", 0.8333, 0.1667, 0.2185], ["N", 0.1667, 0.6667, 0.2319], ["N", 0.3333, 1.0, 0.2319], ["N", 0.1667, 0.1667, 0.2319], ["N", 0.3333, 0.5, 0.2319], ["N", 0.5, 0.8333, 0.2319], ["N", 0.5, 0.3333, 0.2319], ["N", 0.6667, 0.6667, 0.2319], ["N", 0.8333, 1.0, 0.2319], ["N", 0.6667, 0.1667, 0.2319], ["N", 0.8333, 0.5, 0.2319], ["N", 0.0, 0.8333, 0.2319], ["N", 1.0, 0.3333, 0.2319], ["H", 0.3333, 1.0, 0.2534], ["H", 0.1667, 0.1667, 0.2534], ["H", 0.3333, 0.5, 0.2534], ["H", 0.5, 0.8333, 0.2534], ["H", 0.6667, 0.6667, 0.2534], ["H", 0.6667, 0.1667, 0.2534], ["H", 0.8333, 0.5, 0.2534], ["H", 0.0, 0.8333, 0.2534], ["H", 1.0, 0.3333, 0.2534], ["Zn", 0.5353, 0.8138, 0.6976], ["O", 0.9786, 0.9094, 0.9056], ["Dy", 0.307, 0.447, 0.9308], ["O", 0.6844, 0.3467, 0.6294], ["Dy", 0.0936, 0.7437, 0.789], ["O", 0.9127, 0.5318, 0.7862], ["O", 0.1273, 0.3403, 0.6786], ["Dy", 0.0069, 0.0684, 0.7703], ["O", 0.3326, 0.1473, 0.9659], ["O", 0.3305, 0.7282, 0.6918], ["O", 0.8412, 0.1796, 0.6306], ["O", 0.744, 0.568, 0.7303], ["Zn", 0.6388, 0.9174, 0.8828], ["Dy", 0.3568, 0.8904, 0.8697], ["Zn", 0.8137, 0.9686, 0.7121], ["Zn", 0.7834, 0.4733, 0.6992], ["Dy", 0.3429, 0.1029, 0.713], ["O", 0.4086, 0.0124, 0.7548], ["Dy", 0.3508, 0.1424, 0.7775], ["O", 0.5026, 0.8024, 0.8467], ["O", 0.6655, 0.0898, 0.8076], ["O", 0.4773, 0.8642, 0.9043], ["Zn", 0.8154, 0.4935, 0.9421], ["O", 0.1696, 0.8444, 0.629], ["O", 0.6562, 0.8349, 0.9607], ["Zn", 0.8786, 0.277, 0.7183], ["O", 0.3641, 0.4876, 0.819], ["Zn", 0.5139, 0.4329, 0.816], ["O", 0.9847, 0.9778, 0.9607], ["O", 0.4543, 0.0642, 0.682], ["O", 0.8188, 0.6512, 0.96], ["Zn", 0.7144, 0.4194, 0.8701], ["Dy", 0.6969, 0.4226, 0.7668], ["Zn", 0.6078, 0.1999, 0.8302], ["Zn", 0.0664, 0.8266, 0.8832], ["O", 0.5175, 0.6313, 0.686], ["O", 0.54, 0.2831, 0.8025], ["O", 0.0793, 0.3895, 0.8446], ["Dy", 0.3385, 0.8682, 0.6551], ["O", 0.9125, 0.6467, 0.6773], ["Dy", 0.1603, 0.6699, 0.9364], ["O", 0.1429, 0.7032, 0.8894], ["O", 0.3543, 0.5161, 0.7411], ["Dy", 0.2359, 0.6514, 0.7344], ["O", 0.4801, 0.4862, 0.9598], ["O", 0.6123, 0.4379, 0.6782], ["O", 0.6528, 0.3283, 0.9597], ["O", 0.5993, 0.5595, 0.7836], ["O", 0.1455, 0.9703, 0.6867], ["O", 0.9737, 0.8319, 0.8485], ["Zn", 0.013, 0.3391, 0.6474], ["Zn", 0.1631, 0.4538, 0.8064], ["O", 0.6852, 0.7636, 0.8917], ["Dy", 0.6525, 0.1668, 0.66], ["O", 0.3259, 0.283, 0.6948], ["O", 0.1519, 0.3212, 0.9615], ["O", 0.1009, 0.4492, 0.9147], ["Dy", 0.9786, 0.7935, 0.7129], ["Dy", 0.1877, 0.1717, 0.6571], ["O", 0.2204, 0.6233, 0.7848], ["O", 0.8034, 0.3336, 0.849], ["O", 0.1162, 0.7573, 0.7429], ["O", 0.2092, 0.1674, 0.7485], ["Dy", 0.811, 0.9823, 0.6485], ["Dy", 0.0096, 0.4816, 0.8782], ["Zn", 0.9944, 0.3323, 0.9462], ["O", 0.012, 0.0051, 0.6308], ["Zn", 0.6562, 0.9101, 0.8204], ["Dy", 0.5212, 0.6199, 0.8629], ["O", 0.491, 0.9886, 0.9617], ["Dy", 0.174, 0.0282, 0.9355], ["O", 0.0124, 0.4924, 0.6288], ["Dy", 0.808, 0.811, 0.9365], ["Dy", 0.1673, 0.3145, 0.7226], ["O", 0.6844, 0.9992, 0.6819], ["Dy", 0.8764, 0.2009, 0.8291], ["Zn", 0.6498, 0.1538, 0.9525], ["O", 0.8995, 0.8802, 0.7446], ["O", 0.4975, 0.1162, 0.8623], ["Zn", 0.233, 0.3603, 0.8525], ["O", 0.5186, 0.0031, 0.6288], ["O", 0.6695, 0.8022, 0.6282], ["O", 0.3373, 0.6896, 0.6298], ["O", 0.7992, 0.0201, 0.8585], ["O", 0.1307, 0.9766, 0.7924], ["O", 0.328, 0.6559, 0.9576], ["O", 0.1617, 0.8396, 0.9586], ["Dy", 0.3764, 0.2112, 0.8761], ["O", 0.349, 0.1852, 0.6302], ["O", 0.0621, 0.4433, 0.7337], ["Zn", 0.9527, 0.3936, 0.7693], ["O", 0.1849, 0.3386, 0.6282], ["Zn", 0.5143, 0.3447, 0.6441], ["O", 0.822, 0.3338, 0.6862], ["O", 0.9863, 0.5051, 0.961], ["O", 0.8131, 0.9479, 0.7962], ["O", 0.4964, 0.5072, 0.6306], ["Zn", 0.3722, 0.7718, 0.8105], ["Zn", 0.8695, 0.8954, 0.8711], ["O", 0.2549, 0.9943, 0.8921], ["O", 0.828, 0.1807, 0.9601], ["Zn", 0.8711, 0.52, 0.6439], ["O", 0.5641, 0.4393, 0.8567], ["O", 0.8406, 0.8568, 0.6825], ["O", 0.7587, 0.2595, 0.7528], ["O", 0.0165, 0.2742, 0.7902], ["O", 0.4949, 0.2917, 0.7428], ["O", 0.2245, 0.185, 0.8443], ["Zn", 0.014, 0.8333, 0.649], ["Dy", 0.7024, 0.7749, 0.7664], ["Zn", 0.4144, 0.5712, 0.7796], ["Zn", 0.4997, 0.8353, 0.9435], ["Dy", 0.6099, 0.0339, 0.7621], ["Dy", 0.6922, 0.6532, 0.6587], ["O", 0.5191, 0.7895, 0.7863], ["O", 0.9438, 0.147, 0.7294], ["Zn", 0.4726, 0.3136, 0.9485], ["Zn", 0.1141, 0.9956, 0.8318], ["Dy", 0.5099, 0.4649, 0.7163], ["O", 0.8495, 0.6738, 0.6265], ["Dy", 0.3315, 0.535, 0.6565], ["O", 0.2536, 0.8301, 0.8263], ["O", 0.3349, 0.264, 0.9172], ["O", 0.6353, 0.8798, 0.7349], ["O", 0.3407, 0.4797, 0.8836], ["O", 0.8321, 0.4771, 0.9019]]}, "definitions": "The barrier for holes is the channel's valence edge less the insulator's, and that for electrons is the insulator's conduction edge less the channel's. By our own rule, the glass's valence edge passes over one filled level for every 20 anions, which in oxides usually puts it 0.2 to 0.7 eV under the highest, and with nitrogen can put it further. Its conduction edge passes over up to as many empty levels that are spread over fewer than ten atoms.", "run_times": ["r²SCAN and HSE06 on the channel's crystal in our DFT code (4 atoms): 11 s on 16 vCPUs (Intel Xeon).", "melt, quench and vibrations of the glass with PET-MAD, 6 runs (117 atoms): 1,708 to 1,811 s each on 4 vCPUs (AMD EPYC).", "r²SCAN relaxation of the glass in our DFT code, 6 runs (117 atoms): 115 to 1,409 s each on 16 vCPUs (AMD EPYC).", "levels of the glass in our DFT code, once with HSE06 and twice with dielectric-dependent PBE0, 6 runs (117 atoms): 348 to 911 s each on 16 vCPUs (AMD EPYC, Intel Xeon).", "melt and quench of the insulator on the channel with PET-MAD, 10 runs (294 atoms): 773 to 1,813 s each on 16 vCPUs (AMD EPYC, Intel Xeon).", "r²SCAN relaxation of the stack in our DFT code, 10 runs (384 atoms): 349 to 918 s each on 16 vCPUs (AMD EPYC)."]}